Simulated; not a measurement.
{"series": "cyclo[CH2CH2CHCHCH2CHCHCH]*, on the clean faces of conductors", "what_changes": "the face", "about": "These values are gathered from the members' own records, and the series may have further members that aren't given here. A pair of members is compared in the methods that have both. The methods disagree on it if two put it in opposite orders, each by more than any stated margin, and it's otherwise too close to tell if one is within that margin. Signs are counted likewise. A percentage is null where the mean size is within the margin. Agreement between methods doesn't show that they're right.", "quantities": [{"quantity": "the energy of 8 CH4(g) → cyclo[CH2CH2CHCHCH2CHCHCH]* + 10.5 H2(g), in eV", "methods_and_checks": ["Plane-wave PAW DFT. rev-vdW-DF2 made the structures and vibrations, from starts that learned potentials proposed, and r²SCAN+rVV10, optB88-vdW and RPBE are single points on those structures. optB88-vdW is close kin to rev-vdW-DF2, so their agreement shows little, and RPBE has no dispersion, so it binds large fragments too weakly. A star marks what is adsorbed. Each fragment is alone in its cell on a clean face, where a film that grows is crowded and rough. Energies are electronic, with no zero-point energy unless they say so. Against 9 binding energies of H, O and small molecules on Ru, Rh and Ir, derived from measurements, the mean absolute error was 0.33 eV (29% of the mean size) in rev-vdW-DF2, 0.49 (43%) in r²SCAN+rVV10, 0.33 (29%) in optB88-vdW and 0.29 (25%) in RPBE. In rev-vdW-DF2, all of them were too strong. RPBE's error is mostly that of NH₃ and two alkanes, which it binds too weakly or not at all. In rev-vdW-DF2, 7 differences between them of over 0.2 eV (0.61 on average) were 25% off, and 100% had the right sign. So rev-vdW-DF2 missed our pass mark (0.2 eV and 25%, with differences under 50% off and 85% right in sign). Trends between faces are barely tested. No measured case had a halogen, a precursor or a large ligand, or was on Mo or a compound."], "members": [{"member": "Cu(111)", "rev-vdW-DF2": 8.1, "r²SCAN+rVV10": 8.82, "optB88-vdW": 7.98, "RPBE": 10.54}, {"member": "Ir(100)", "rev-vdW-DF2": 5.28, "r²SCAN+rVV10": 5.83, "optB88-vdW": 5.36, "RPBE": 8.41}, {"member": "IrAl(110)", "rev-vdW-DF2": 6.94, "r²SCAN+rVV10": 7.61, "optB88-vdW": 7.09, "RPBE": 9.87}, {"member": "Pt(111)", "rev-vdW-DF2": 6.1, "r²SCAN+rVV10": 6.6, "optB88-vdW": 6.16, "RPBE": 9.32}, {"member": "PtSi(011)", "note": "It moves an atom of the slab by 1.34 Å, so it doesn't simply lie on the face as that was cut.", "rev-vdW-DF2": 6.45, "r²SCAN+rVV10": 7.11, "optB88-vdW": 6.4, "RPBE": 9.15}, {"member": "Rh(100)", "note": "In DFT 1 of its 5 starts didn't stay whole, and the lowest of those became cyclo[CH2CHCHCHCH2CHCHCH]* + H*, so this minimum may be a high and short-lived one, whose energy is no guide to how strongly the face binds it.", "rev-vdW-DF2": 5.81, "r²SCAN+rVV10": 6.39, "optB88-vdW": 5.84, "RPBE": 8.96}, {"member": "Rh(111)", "rev-vdW-DF2": 6.02, "r²SCAN+rVV10": 6.57, "optB88-vdW": 6.09, "RPBE": 9.27}, {"member": "Rh(211)", "rev-vdW-DF2": 5.61, "r²SCAN+rVV10": 6.23, "optB88-vdW": 5.61, "RPBE": 8.63}, {"member": "η₂-CuAl(001)", "rev-vdW-DF2": 7.25, "r²SCAN+rVV10": 8.35, "optB88-vdW": 7.03, "RPBE": 9.72}, {"member": "θ-CuAl₂(001)", "rev-vdW-DF2": 7.13, "r²SCAN+rVV10": 8.17, "optB88-vdW": 6.99, "RPBE": 9.55}, {"member": "θ-CuAl₂(101)", "rev-vdW-DF2": 7.79, "r²SCAN+rVV10": 8.7, "optB88-vdW": 7.67, "RPBE": 9.99}], "agreement": {"margin": 0.05, "all methods but RPBE": {"on_each_member's_sign": {"agree": 11, "disagree": 0}, "on_each_pair's_order": {"agree": 51, "disagree": 2, "too_close_to_tell": 2}}, "all methods": {"on_each_member's_sign": {"agree": 11, "disagree": 0}, "on_each_pair's_order": {"agree": 49, "disagree": 4, "too_close_to_tell": 2}}, "r²SCAN+rVV10 against rev-vdW-DF2": {"on_each_member's_sign": {"agree": 11, "disagree": 0}, "on_each_pair's_order": {"agree": 54, "disagree": 0, "too_close_to_tell": 1}, "mean_difference": 0.718, "mean_absolute_difference_as_percent_of_the_mean_size": 10.9, "mean_absolute_difference_in_changes_between_members_as_percent_of_their_mean_size": 21.1}, "optB88-vdW against rev-vdW-DF2": {"on_each_member's_sign": {"agree": 11, "disagree": 0}, "on_each_pair's_order": {"agree": 52, "disagree": 2, "too_close_to_tell": 1}, "mean_difference": -0.0236, "mean_absolute_difference_as_percent_of_the_mean_size": 1.4, "mean_absolute_difference_in_changes_between_members_as_percent_of_their_mean_size": 12.4}, "RPBE against rev-vdW-DF2": {"on_each_member's_sign": {"agree": 11, "disagree": 0}, "on_each_pair's_order": {"agree": 50, "disagree": 4, "too_close_to_tell": 1}, "mean_difference": 2.81, "mean_absolute_difference_as_percent_of_the_mean_size": 42.7, "mean_absolute_difference_in_changes_between_members_as_percent_of_their_mean_size": 40.5}}}]}